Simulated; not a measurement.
{"formula": "Mg2(BO3)F", "space_group": "Pnma", "property": "point defect", "of": {"defect": "N on O's site", "site": ["O", "4c", 0.2387, 0.25, 0.0025]}, "method": {"name": "r²SCAN supercell at one k-point, searched from several starting structures in PBEsol, relaxed in VASP, given its energies by single points in our DFT code, corrected for its size, and set against HSE06's band edges", "program": "VASP 6.6.1 for the supercells' structures, with our DFT code for their energies, our DFT code for the band edges and the permittivity, our DFT code for the search for higher spins, and pydefect 0.10.1 for the correction", "known_error": "Twenty-four acceptors' levels were 0.26 eV from measured ones on average, and mostly too deep; formation energies were 0.5 eV off for Schottky and Frenkel pairs, nearly all in halides, and a like calculation of neutral oxygen vacancies was 0.8 eV off. All those tests but the oxygen vacancies' had VASP's energies for the supercells, and not our DFT code's. For those energies the cells weren't relaxed again in our DFT code, which would usually change the energies only slightly. A capture's relaxation and emission peak are more sensitive to that."}, "notes": ["The remaining notes are on the crystal's structure and ground state.", "The gap in r²SCAN is typically 20 to 30% too narrow, by our tests."], "caution": "Some of these results are doubtful; see the notes after them.", "structure": {"cell": {"a": 9.328, "b": 3.091, "c": 9.41}, "sites": [["Mg", "4c", 0.1017, 0.25, 0.1813], ["Mg", "4c", 0.1345, 0.25, 0.57], ["B", "4c", 0.173, 0.25, 0.87], ["O", "4c", 0.0285, 0.25, 0.8571], ["O", "4c", 0.2387, 0.25, 0.0025], ["O", "4c", 0.2569, 0.25, 0.7483], ["F", "4c", 0.0081, 0.25, 0.39]], "relaxed_in": "r²SCAN", "starting_structure": "a measured one from the Crystallography Open Database"}, "values": {"host_band_gap_eV": 6.54, "stable_charges": null, "transition_levels": [{"charges": "+1/0", "above_valence_band_eV": null, "below_conduction_band_eV": null}, {"charges": "0/-1", "above_valence_band_eV": 2.98, "below_conduction_band_eV": 3.56}], "formation_energy_with_fermi_level_at_valence_band_top_eV": {"+1": null, "0": 2.85, "-1": 5.83}, "formation_energy_with_fermi_level_in_mid_gap_eV": 2.56, "growth_for_these_energies": {"favours_the_defect": "most", "chemical_potentials_from_elements_at_0_K_eV": {"N": -1.03, "O": -3.5}, "in_equilibrium_with": ["N₂ gas at 1000 K and 1 bar", "solid Mg₃(BO₃)F₃ from the Materials Project", "solid Mg₅(BO₃)₃F from the Materials Project", "solid BN from the Materials Project", "solid MgO from the Materials Project"]}, "unpaired_electrons": {"+1": null, "0": 1, "-1": 0}, "capture_of_a_carrier": {"charge_before": 0, "captures": "electron", "zero_phonon_line_eV": 3.56, "relaxation_energy_eV": 1.59, "mean_phonon_energy_meV": 87, "huang_rhys_factor": null, "classical_barrier_to_nonradiative_capture_eV": null, "emission_peak_if_radiative_eV": 1.97, "emission_width_at_300_K_eV": 0.91}}, "ground_state": {"method": "r²SCAN", "program": "our DFT code", "energy_above_hull_meV_per_atom": 4, "magnetic_order": "none"}, "notes_on_the_results": {"notes": ["Charges from +1 to −1 were calculated, in a supercell of 112 atoms whose images lie 11.2 Å apart. There, at one mean-value k-point, away from Γ, VASP relaxed eleven defect structures with PBEsol, and then, with r²SCAN, the best at each charge that the defect held. A relaxation stops, often at its first step in the second functional, once it is predicted to gain under 4 meV more in the first or 8 meV in the second, and that gain is counted. One that runs out of steps may have up to 50 meV left. The size correction (after Kumagai and Oba) uses a static permittivity of 5.9 to 9.1 by axis. Of three sites it is on the one that is lowest at a charge of −1, by 0.13 and 0.38 eV in PBEsol. Its other charges were started only there, and on another site its levels may differ.", "Aligned by the mean electrostatic potential, HSE06's valence-band top lies 0.91 eV below r²SCAN's, and its conduction-band bottom 0.25 eV above r²SCAN's, whose gap is 5.38 eV with the supercell's settings. Unless it is said below, a deep level stays put while those edges move, so its depth changes by that edge's shift.", "The formation energies and levels are from single points in our DFT code with r²SCAN, at the same k-point, on the structures that VASP relaxed: the perfect cell's and the defect's at charges of +1, 0 and −1. The elements' energies are our DFT code's too, as the chemical potentials are. The structures, the spins, the orbitals that decide which states count and the relaxation that follows a capture are VASP's. So are r²SCAN's own gap and band edges above, and the energy by which the perfect crystal traps a carrier, which therefore compares only roughly with the energies here.", "At a charge of −1, it has 1 B at 1.39 Å and 3 Mg at 1.99 to 2.03 Å, where O had 1 B at 1.39 Å and 3 Mg at 2.05 to 2.11 Å. At a charge of 0, with one unpaired electron and 74% of the atoms' spin on one N, it has 1 B at 1.41 Å and 3 Mg at 2.10 to 2.29 Å, where O had 1 B at 1.39 Å and 3 Mg at 2.05 to 2.11 Å. At a charge of +1, it has 1 B at 1.40 Å and 2 Mg at 2.16 Å, where O had 1 B at 1.39 Å and 3 Mg at 2.05 to 2.11 Å (of which 1 Mg is now 2.35 Å away).", "These energies put the crystal 4 meV per atom above its competing phases of other formulas, which is within the functional's error, so it is taken as level with them, which narrows the chemical potentials' range or fixes them.", "Where a closed shell's last filled and first empty orbitals lay close in energy and were at least partly localised, our DFT code relaxed it in r²SCAN both without spin and as a triplet. For the charge of +1, where they lay 0.07 eV apart, the triplet lies 0.46 eV higher than the closed shell once the spread carriers have moved with the band edges (0.45 eV lower before). So the spin at +1 is unsure in r²SCAN. No state with opposed spins and no net moment was sought.", "For the charge of +1 the higher spin is passed over only for how its spread carriers are counted. With the true, wider gap the defect might hold them otherwise than in r²SCAN, and that spin might then be the lower. So the energy at a charge of +1 turns on that, and isn't settled. That leaves the list of stable charges and the level (+1/0) unsettled.", "At a charge of 0 the defect can capture an electron from the conduction-band bottom, which frees 3.56 eV. The atoms then move, by 1.8 amu^½ Å in mass-weighted distance, and give 1.59 eV to phonons, so the emission peaks at 1.97 eV. Of that relaxation, 0.50 eV is the correction for the cell's size, mostly for the ions' polarisation beyond it. The motion and its forces are only those within the cell. By the forces that set off that motion, the phonons' mean energy is 87 meV. That makes the band 0.87 eV wide at half its height in the cold, and 0.91 eV at 300 K. The classical barrier to capture and the Huang–Rhys factor are too sensitive to the small forces that were left on the initial structure to be given. Any error in HSE06's gap passes into these energies. Stiff modes rule the phonons' mean energy, so a Huang–Rhys factor made from it would be a lower bound. The electron is taken from its band's edge, though by this method it first traps itself in this crystal, by perhaps 0.83 eV, which would lower the zero-phonon line by as much. In our tests in GaN, this method's emission peaks were 0.15 to 0.9 eV too low.", "This method gives each carrier all of its band edge's move from r²SCAN to HSE06, or none of it, though a carrier may really take a part. Carriers that several atoms near the defect share are given none, which may leave the calculated state too low at a charge of +1. So the energy at a charge of +1 turns on that, and isn't settled. That leaves the same results unsettled.", "F₂, N₂ and O₂ are taken as no richer than at 1000 K and 1 bar, and all else is at 0 K. With the Fermi level less than 0.71 eV below the conduction-band bottom its energy is below zero, so it would form until it had pushed the Fermi level back.", "By this method, the last hole at a charge of +1 is bound hardly more deeply, if at all, than one that traps itself in the perfect crystal, which gains 1.24 eV with its self-interaction avoided. So it may belong or pass to the host, and that charge may not be stable. Only the nearest neighbours are listed, so longer bonds may be left out. HSE06 often makes so wide a gap too narrow, by a few tenths of an eV or, in the widest, by over 2 eV, so levels may lie further from one edge or both than is given, and one just inside the true gap may be missed. The edges' error also passes into the formation energies of charged states, and of those with a shallow or localised carrier.", "With two or more holes, this defect may have a lower structure than the search found, since the atoms around it can then bond or move in more ways than were tried. So the values that this is likeliest to change aren't given, and the others are for the structures that were found."]}, "run_times": {"this_property": ["Our DFT code, r²SCAN single point (28 atoms, 32 k-points): 9 s on 4 vCPUs (AMD EPYC).", "Our DFT code, HSE06 single point with band energies (28 atoms, 24 k-points, bands at 2 k-points): 66 s on 16 vCPUs (AMD EPYC).", "Our DFT code, r²SCAN single point with band energies (28 atoms, 108 k-points, bands at 4 k-points): 21 s on 4 vCPUs (AMD EPYC).", "Our DFT code, r²SCAN DFPT Γ-point phonons, permittivity and Born charges with their ground state (28 atoms, 32 k-points, further k-points of its own for the field's response): 67 s on 16 vCPUs (AMD EPYC).", "pydefect, finite-size charge corrections, 13 runs: 2 to 4 s each on 4 vCPUs (AMD EPYC), summing to 37 s.", "Our DFT code, r²SCAN relaxation of a supercell's atoms, to compare its spins, 2 runs (112 atoms, 1 k-point): 1.7 min (2 steps) and 14 min (spin-polarised, 3 steps) on 4 vCPUs (Intel Xeon).", "Our DFT code, r²SCAN single point, 4 runs (112 atoms, 1 k-point): from 27 s (charged cell) to 58 s (spin-polarised) on 4 vCPUs (Intel Xeon), summing to 2.6 min.", "Its runs, timed or not, include those on the perfect crystal, and any on an element, but not those behind its hull of competing phases."]}}